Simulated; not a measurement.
{"material": "Si₀.₇₅Ge₀.₁₂₅Sn₀.₁₂₅/Ge₀.₉₆₈₇₅Sn₀.₀₃₁₂₅ on Ge(001)", "family": "junctions of silicon, germanium and tin", "design": {"substrate": "Ge", "face": "001", "first": "Si0.75Ge0.125Sn0.125", "second": "Ge0.96875Sn0.03125"}, "junction": "Si₀.₇₅Ge₀.₁₂₅Sn₀.₁₂₅/Ge₀.₉₆₈₇₅Sn₀.₀₃₁₂₅ on Ge(001)", "substrate": "Ge", "face": "001", "method": "VASP. Each layer is strained to the substrate's lattice and relaxed in r²SCAN+rVV10. Its band edges are HSE06's, plus the shift that spin–orbit coupling gives the valence edge in r²SCAN. A superlattice of the two, relaxed in r²SCAN, lines them up. An alloy's conduction edge is the centre of its lowest unfolded valley. Its valence edge comes from the centre of its cell's three top levels, split again by the standard three-band formula, with its parents' calculated splitting under this strain and the cell's own strength of spin–orbit coupling.", "check_against_measurements": {"summary": "Against 19 measured junctions on (001), the barrier for holes missed by 0.10 eV on average, which passed narrowly. Most were measured by only one laboratory each, 17 have pure silicon as one side, and only three differ in tin, by up to 10%. The four barriers for electrons all join silicon to alloys with at most 35% germanium, so those in germanium-rich or tin alloys are unchecked, as are junctions of germanium with its tin alloys, the (110) face and the gaps.", "properties": {"barrier for holes": {"bar": "met", "least_change_taken_as_resolved": "0.2 eV"}, "barrier for electrons": {"bar": "missed, with only four measured junctions against the six needed, though those were 0.05 eV off on average", "least_change_taken_as_resolved": "0.2 eV"}}}, "limits": "The atoms are at rest and the interfaces abrupt. Each layer is taken as coherent and uniform, whether or not it could be grown so. This method's gaps are mostly too small, by up to about 0.3 eV in cubic III–V compounds, 0.5 in cubic II–VI ones and 0.9 in ZnO, so it can close a narrow gap that is really open. Against the centre of the top levels in cells of 256 atoms, in r²SCAN without spin–orbit coupling, an alloy's valence edge was mostly within 0.04 eV, but up to 0.12 too low in alloys of very unlike anions, whose highest, partly localised level lay up to 0.18 above it. The small cell also mixes the valleys, so the conduction edge can lie 0.3 eV above the cell's lowest level, and is then uncertain by about 0.1.", "definition": "A barrier is the step in energy that a carrier meets in passing from the first layer into the second, as the mean of the superlattice's two interfaces. For electrons it is the second layer's conduction edge less the first's, and for holes the first layer's valence edge less the second's.", "barriers_eV": {"HSE06": {"electrons": 0.35, "holes": -0.361}, "HSE06 with spin–orbit coupling": {"electrons": 0.35, "holes": -0.42}}, "alignment_as_calculated": "of type II, with electrons in the first layer and holes in the second, whose edges lie 0.26 eV apart", "first_layer": {"material": "Si0.75Ge0.125Sn0.125", "cell": "one special quasirandom structure of 32 atoms", "unstrained_a_by_Vegards_law_A": 5.597, "mean_strain_in_plane_percent": 0.95, "strain_along_growth_axis_percent": -0.93, "mean_tensile_stress_in_plane_GPa": 1.6, "mean_bond_lengths_A": {"Ge–Ge": 2.435, "Ge–Sn": 2.571, "Si–Ge": 2.432, "Si–Si": 2.382, "Si–Sn": 2.549, "Sn–Sn": 2.706}, "band_gap_eV": {"HSE06": 0.726, "HSE06 with spin–orbit coupling": 0.684}, "HSE06_valleys_above_conduction_edge_eV": {"Δ": [0.23, 0.22, 0.0], "X": [0.3, 0.3, 0.07], "L": [0.69, 0.7, 0.69, 0.68], "Γ": [1.66]}, "splitting_of_top_two_valence_bands_from_its_parents_under_this_strain_eV": 0.092, "small_cells_own_highest_level_above_the_valence_edge_eV": -0.015, "structure_before_relaxing": {"cell_A": [[7.99, 0.0, 0.0], [0.0, 7.99, 0.0], [0.0, 0.0, 11.095]], "symbols": ["Si", "Si", "Si", "Si", "Si", "Si", "Si", "Si", "Si", "Si", "Si", "Ge", "Si", "Si", "Si", "Sn", "Sn", "Si", "Ge", "Si", "Sn", "Ge", "Ge", "Si", "Si", "Si", "Si", "Si", "Si", "Si", "Sn", "Si"], "positions_A": [[0.0, 0.0, 0.693], [1.998, 0.0, 2.08], [1.998, 1.998, 3.467], [0.0, 1.998, 4.854], [0.0, 0.0, 6.241], [1.998, 0.0, 7.628], [1.998, 1.998, 9.015], [0.0, 1.998, 10.402], [0.0, 3.995, 0.693], [1.998, 3.995, 2.08], [1.998, 5.993, 3.467], [0.0, 5.993, 4.854], [0.0, 3.995, 6.241], [1.998, 3.995, 7.628], [1.998, 5.993, 9.015], [0.0, 5.993, 10.402], [3.995, 0.0, 0.693], [5.993, 0.0, 2.08], [5.993, 1.998, 3.467], [3.995, 1.998, 4.854], [3.995, 0.0, 6.241], [5.993, 0.0, 7.628], [5.993, 1.998, 9.015], [3.995, 1.998, 10.402], [3.995, 3.995, 0.693], [5.993, 3.995, 2.08], [5.993, 5.993, 3.467], [3.995, 5.993, 4.854], [3.995, 3.995, 6.241], [5.993, 3.995, 7.628], [5.993, 5.993, 9.015], [3.995, 5.993, 10.402]]}, "structure_after_relaxing": {"cell_A": [[7.99, 0.0, 0.0], [0.0, 7.99, 0.0], [0.0, 0.0, 11.09]], "symbols": ["Si", "Si", "Si", "Si", "Si", "Si", "Si", "Si", "Si", "Si", "Si", "Ge", "Si", "Si", "Si", "Sn", "Sn", "Si", "Ge", "Si", "Sn", "Ge", "Ge", "Si", "Si", "Si", "Si", "Si", "Si", "Si", "Sn", "Si"], "positions_A": [[0.021, 0.137, 0.834], [1.91, 0.036, 2.23], [1.987, 2.037, 3.487], [0.058, 2.018, 4.87], [0.062, 0.038, 6.224], [1.913, 0.016, 7.71], [1.968, 2.035, 9.021], [0.032, 2.031, 10.461], [0.016, 3.873, 0.823], [1.987, 3.956, 2.104], [1.989, 5.952, 3.444], [0.013, 5.966, 4.871], [0.026, 3.952, 6.224], [1.993, 3.972, 7.577], [2.051, 5.95, 8.913], [0.109, 5.986, 10.536], [3.969, 0.01, 0.703], [6.079, -0.002, 2.178], [6.012, 2.033, 3.496], [3.953, 2.113, 4.747], [3.951, 0.021, 6.164], [6.098, 0.124, 7.583], [6.026, 2.077, 9.035], [3.965, 2.115, 10.325], [3.954, 3.973, 0.707], [5.988, 3.994, 2.055], [6.01, 5.955, 3.443], [3.995, 5.87, 4.741], [3.971, 3.96, 6.173], [5.995, 3.885, 7.449], [5.922, 5.936, 8.929], [3.859, 5.865, 10.383]]}}, "second_layer": {"material": "Ge0.96875Sn0.03125", "cell": "one special quasirandom structure of 32 atoms", "unstrained_a_by_Vegards_law_A": 5.678, "mean_strain_in_plane_percent": -0.49, "strain_along_growth_axis_percent": 0.44, "mean_tensile_stress_in_plane_GPa": -0.8, "mean_bond_lengths_A": {"Ge–Ge": 2.447, "Ge–Sn": 2.568}, "band_gap_eV": {"HSE06": 0.716, "HSE06 with spin–orbit coupling": 0.614}, "HSE06_valleys_above_conduction_edge_eV": {"L": [0.0, 0.0, 0.0, 0.0], "Γ": [0.02], "Δ": [0.24, 0.24, 0.32], "X": [0.41, 0.41, 0.48]}, "splitting_of_top_two_valence_bands_from_its_parents_under_this_strain_eV": 0.046, "small_cells_own_highest_level_above_the_valence_edge_eV": 0.006, "structure_before_relaxing": {"cell_A": [[7.99, 0.0, 0.0], [0.0, 7.99, 0.0], [0.0, 0.0, 11.409]], "symbols": ["Ge", "Ge", "Ge", "Ge", "Ge", "Ge", "Ge", "Ge", "Ge", "Ge", "Ge", "Ge", "Ge", "Ge", "Ge", "Ge", "Ge", "Ge", "Ge", "Ge", "Ge", "Ge", "Ge", "Ge", "Ge", "Ge", "Ge", "Ge", "Ge", "Sn", "Ge", "Ge"], "positions_A": [[0.0, 0.0, 0.713], [1.998, 0.0, 2.139], [1.998, 1.998, 3.565], [0.0, 1.998, 4.991], [0.0, 0.0, 6.418], [1.998, 0.0, 7.844], [1.998, 1.998, 9.27], [0.0, 1.998, 10.696], [0.0, 3.995, 0.713], [1.998, 3.995, 2.139], [1.998, 5.993, 3.565], [0.0, 5.993, 4.991], [0.0, 3.995, 6.418], [1.998, 3.995, 7.844], [1.998, 5.993, 9.27], [0.0, 5.993, 10.696], [3.995, 0.0, 0.713], [5.993, 0.0, 2.139], [5.993, 1.998, 3.565], [3.995, 1.998, 4.991], [3.995, 0.0, 6.418], [5.993, 0.0, 7.844], [5.993, 1.998, 9.27], [3.995, 1.998, 10.696], [3.995, 3.995, 0.713], [5.993, 3.995, 2.139], [5.993, 5.993, 3.565], [3.995, 5.993, 4.991], [3.995, 3.995, 6.418], [5.993, 3.995, 7.844], [5.993, 5.993, 9.27], [3.995, 5.993, 10.696]]}, "structure_after_relaxing": {"cell_A": [[7.99, 0.0, 0.0], [0.0, 7.99, 0.0], [0.0, 0.0, 11.406]], "symbols": ["Ge", "Ge", "Ge", "Ge", "Ge", "Ge", "Ge", "Ge", "Ge", "Ge", "Ge", "Ge", "Ge", "Ge", "Ge", "Ge", "Ge", "Ge", "Ge", "Ge", "Ge", "Ge", "Ge", "Ge", "Ge", "Ge", "Ge", "Ge", "Ge", "Sn", "Ge", "Ge"], "positions_A": [[0.017, 0.0, 0.736], [1.998, -0.0, 2.139], [1.998, 1.981, 3.542], [0.016, 1.981, 4.967], [0.001, 0.0, 6.42], [1.998, 0.0, 7.842], [1.998, 1.997, 9.264], [0.016, 1.981, 10.717], [0.0, 3.995, 0.714], [1.998, 3.995, 2.138], [1.998, 6.009, 3.542], [0.016, 6.009, 4.967], [0.085, 3.995, 6.338], [1.998, 3.995, 7.833], [1.998, 5.993, 9.264], [0.016, 6.009, 10.717], [3.978, -0.0, 0.735], [5.993, 0.0, 2.139], [5.993, 1.997, 3.564], [3.979, 1.981, 4.967], [3.995, 0.0, 6.42], [5.993, -0.0, 7.851], [5.993, 1.913, 9.345], [3.979, 1.981, 10.717], [3.995, 3.995, 0.714], [5.993, 3.995, 2.139], [5.993, 5.993, 3.564], [3.979, 6.009, 4.967], [3.911, 3.995, 6.338], [5.993, 3.995, 7.842], [5.993, 6.077, 9.345], [3.979, 6.009, 10.717]]}}, "superlattice_before_relaxing": {"cell_A": [[7.99, 0.0, 0.0], [0.0, 7.99, 0.0], [0.0, 0.0, 33.745]], "symbols": ["Si", "Si", "Si", "Si", "Si", "Si", "Si", "Si", "Si", "Si", "Si", "Ge", "Si", "Si", "Si", "Sn", "Sn", "Si", "Ge", "Si", "Sn", "Ge", "Ge", "Si", "Si", "Si", "Si", "Si", "Si", "Si", "Sn", "Si", "Si", "Si", "Si", "Si", "Si", "Si", "Si", "Ge", "Sn", "Si", "Ge", "Si", "Si", "Si", "Si", "Si", "Ge", "Ge", "Ge", "Ge", "Ge", "Ge", "Ge", "Ge", "Ge", "Ge", "Ge", "Ge", "Ge", "Ge", "Ge", "Ge", "Ge", "Ge", "Ge", "Ge", "Ge", "Ge", "Ge", "Ge", "Ge", "Ge", "Ge", "Ge", "Ge", "Sn", "Ge", "Ge", "Ge", "Ge", "Ge", "Ge", "Ge", "Ge", "Ge", "Ge", "Ge", "Ge", "Ge", "Ge", "Ge", "Ge", "Ge", "Ge"], "positions_A": [[0.021, 0.137, 0.834], [1.91, 0.036, 2.23], [1.987, 2.037, 3.487], [0.058, 2.018, 4.87], [0.062, 0.038, 6.224], [1.913, 0.016, 7.71], [1.968, 2.035, 9.021], [0.032, 2.031, 10.461], [0.016, 3.873, 0.823], [1.987, 3.956, 2.104], [1.989, 5.952, 3.444], [0.013, 5.966, 4.871], [0.026, 3.952, 6.224], [1.993, 3.972, 7.577], [2.051, 5.95, 8.913], [0.109, 5.986, 10.536], [3.969, 0.01, 0.703], [6.079, 7.988, 2.178], [6.012, 2.033, 3.496], [3.953, 2.113, 4.747], [3.951, 0.021, 6.164], [6.098, 0.124, 7.583], [6.026, 2.077, 9.035], [3.965, 2.115, 10.325], [3.954, 3.973, 0.707], [5.988, 3.994, 2.055], [6.01, 5.955, 3.443], [3.995, 5.87, 4.741], [3.971, 3.96, 6.173], [5.995, 3.885, 7.449], [5.922, 5.936, 8.929], [3.859, 5.865, 10.383], [0.021, 0.137, 11.924], [1.91, 0.036, 13.321], [1.987, 2.037, 14.578], [0.058, 2.018, 15.96], [0.016, 3.873, 11.913], [1.987, 3.956, 13.195], [1.989, 5.952, 14.534], [0.013, 5.966, 15.962], [3.969, 0.01, 11.793], [6.079, 7.988, 13.268], [6.012, 2.033, 14.586], [3.953, 2.113, 15.837], [3.954, 3.973, 11.797], [5.988, 3.994, 13.145], [6.01, 5.955, 14.533], [3.995, 5.87, 15.831], [0.017, 0.0, 17.371], [1.998, 0.0, 18.774], [1.998, 1.981, 20.177], [0.016, 1.981, 21.602], [0.001, 0.0, 23.055], [1.998, 0.0, 24.477], [1.998, 1.997, 25.9], [0.016, 1.981, 27.352], [0.0, 3.995, 17.349], [1.998, 3.995, 18.774], [1.998, 6.009, 20.177], [0.016, 6.009, 21.602], [0.085, 3.995, 22.974], [1.998, 3.995, 24.468], [1.998, 5.993, 25.9], [0.016, 6.009, 27.352], [3.978, 0.0, 17.371], [5.993, 0.0, 18.774], [5.993, 1.997, 20.199], [3.979, 1.981, 21.602], [3.995, 0.0, 23.055], [5.993, 7.99, 24.486], [5.993, 1.913, 25.981], [3.979, 1.981, 27.352], [3.995, 3.995, 17.349], [5.993, 3.995, 18.774], [5.993, 5.993, 20.199], [3.979, 6.009, 21.602], [3.911, 3.995, 22.974], [5.993, 3.995, 24.477], [5.993, 6.077, 25.981], [3.979, 6.009, 27.352], [0.017, 0.0, 28.777], [1.998, 0.0, 30.18], [1.998, 1.981, 31.584], [0.016, 1.981, 33.009], [0.0, 3.995, 28.755], [1.998, 3.995, 30.18], [1.998, 6.009, 31.584], [0.016, 6.009, 33.009], [3.978, 0.0, 28.777], [5.993, 0.0, 30.181], [5.993, 1.997, 31.605], [3.979, 1.981, 33.009], [3.995, 3.995, 28.755], [5.993, 3.995, 30.18], [5.993, 5.993, 31.605], [3.979, 6.009, 33.009]]}, "superlattice_after_relaxing": {"cell_A": [[7.99, 0.0, 0.0], [0.0, 7.99, 0.0], [0.0, 0.0, 33.745]], "symbols": ["Si", "Si", "Si", "Si", "Si", "Si", "Si", "Si", "Si", "Si", "Si", "Ge", "Si", "Si", "Si", "Sn", "Sn", "Si", "Ge", "Si", "Sn", "Ge", "Ge", "Si", "Si", "Si", "Si", "Si", "Si", "Si", "Sn", "Si", "Si", "Si", "Si", "Si", "Si", "Si", "Si", "Ge", "Sn", "Si", "Ge", "Si", "Si", "Si", "Si", "Si", "Ge", "Ge", "Ge", "Ge", "Ge", "Ge", "Ge", "Ge", "Ge", "Ge", "Ge", "Ge", "Ge", "Ge", "Ge", "Ge", "Ge", "Ge", "Ge", "Ge", "Ge", "Ge", "Ge", "Ge", "Ge", "Ge", "Ge", "Ge", "Ge", "Sn", "Ge", "Ge", "Ge", "Ge", "Ge", "Ge", "Ge", "Ge", "Ge", "Ge", "Ge", "Ge", "Ge", "Ge", "Ge", "Ge", "Ge", "Ge"], "positions_A": [[0.001, -0.019, 0.772], [1.89, -0.014, 2.188], [1.955, 2.038, 3.405], [0.076, 2.018, 4.863], [0.072, 0.042, 6.227], [1.916, 0.021, 7.716], [1.966, 2.04, 9.028], [0.035, 2.045, 10.478], [-0.003, 4.007, 0.713], [1.97, 4.004, 2.042], [1.99, 5.946, 3.451], [0.022, 5.963, 4.889], [0.034, 3.945, 6.228], [1.998, 3.965, 7.576], [2.05, 5.947, 8.914], [0.111, 5.973, 10.555], [4.002, -0.008, 0.746], [6.109, 7.956, 2.194], [6.054, 2.031, 3.473], [3.944, 2.113, 4.678], [3.946, 0.038, 6.148], [6.098, 0.131, 7.581], [6.028, 2.083, 9.043], [3.961, 2.117, 10.325], [4.008, 3.999, 0.749], [6.03, 4.021, 2.063], [6.018, 5.951, 3.477], [3.993, 5.865, 4.751], [3.967, 3.941, 6.153], [5.993, 3.876, 7.441], [5.921, 5.931, 8.93], [3.853, 5.865, 10.387], [0.025, 0.145, 11.924], [1.906, 0.054, 13.335], [2.004, 2.019, 14.661], [0.003, 2.032, 15.952], [0.023, 3.868, 11.971], [2.02, 3.948, 13.254], [1.999, 5.98, 14.549], [-0.015, 5.957, 15.904], [3.959, 0.016, 11.794], [6.076, 7.999, 13.253], [5.97, 2.024, 14.596], [3.978, 2.0, 15.97], [3.945, 3.97, 11.797], [5.951, 3.994, 13.161], [5.981, 5.975, 14.514], [3.999, 5.996, 15.865], [-0.019, 0.018, 17.283], [1.994, -0.009, 18.681], [2.007, 1.967, 20.123], [0.019, 1.977, 21.563], [-0.0, 0.004, 23.041], [2.0, 0.0, 24.468], [2.002, 1.992, 25.899], [0.022, 1.964, 27.355], [-0.008, 3.977, 17.357], [2.007, 4.006, 18.748], [1.993, 6.025, 20.14], [0.017, 6.014, 21.582], [0.086, 3.991, 22.953], [1.997, 3.994, 24.461], [2.001, 5.998, 25.9], [0.022, 6.024, 27.358], [4.005, -0.02, 17.28], [5.988, -0.005, 18.735], [5.98, 1.994, 20.168], [3.972, 1.974, 21.581], [3.993, -0.001, 23.042], [5.989, 7.991, 24.48], [5.989, 1.906, 25.989], [3.975, 1.978, 27.374], [3.994, 4.019, 17.294], [5.975, 4.002, 18.755], [5.991, 5.998, 20.177], [3.974, 6.017, 21.578], [3.907, 3.996, 22.954], [5.992, 3.994, 24.474], [5.989, 6.083, 25.989], [3.975, 6.011, 27.377], [0.03, 0.0, 28.826], [2.003, 0.002, 30.275], [1.977, 2.026, 31.657], [-0.005, 1.989, 33.123], [0.004, 3.992, 28.725], [1.965, 3.989, 30.183], [1.98, 5.96, 31.639], [-0.002, 5.996, 33.096], [3.968, 0.001, 28.823], [5.991, 0.001, 30.221], [6.02, 2.016, 31.631], [4.008, 2.119, 33.018], [3.995, 3.992, 28.787], [6.029, 3.991, 30.176], [6.016, 5.971, 31.619], [4.004, 5.867, 33.005]]}, "run_times": ["r²SCAN+rVV10 relaxation of a strained layer in VASP, 2 runs (32 atoms): 1,260 to 2,131 s each on 16 vCPUs (AMD EPYC, Intel Xeon).", "r²SCAN and HSE06 levels of a strained layer in VASP, 2 runs (32 atoms): 1,080 to 4,254 s each on 16 vCPUs (AMD EPYC, Intel Xeon).", "r²SCAN levels of a strained layer, without and with spin–orbit coupling, in VASP, 2 runs (32 atoms): 506 to 918 s each on 16 vCPUs (AMD EPYC, Intel Xeon).", "r²SCAN relaxation of the superlattice in VASP (96 atoms): 1,157 s on 60 vCPUs (Intel Xeon)."]}